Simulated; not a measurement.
{"capacitor": "A film of wurtzite Al₀.₈₆Sc₀.₁₄N (0001), 8 cation planes thick, at the polar bulk's lattice, between N-ended TaN(111) electrodes", "model": "It's a periodic stack at 0 K, which starts as one domain with abrupt, coherent interfaces, though the search may move their outermost anions. One slab of the electrode joins the film's top to the next image's bottom, which shorts the capacitor. The cell's area is 60.9 Å², each plane has 7 of the film's cations, and the electrodes are strained onto it. The alloy is one ordered arrangement, with the same composition in every layer, and its rarer cations in zigzag chains of neighbours across the film, so its gap can differ from a random alloy's. Unless a change is named, the film starts stoichiometric, in whole bilayers. Polarisation is counted from the flat, layered form's, so it points to the metal-polar face.", "method": "Plane-wave PAW DFT in VASP 6.6.1 at 520 eV, with 4 irreducible k-points, Gaussian smearing of 0.15 eV and no spin. For each face the learned potential PET-MAD proposed structures, from a basin-hopping search of the registry and the outermost atoms' places, at one orientation of the electrode. Where it found several low ones, they were ranked by three DFT steps each, in a film of 6 cation planes whose middle was held as in the bulk. The whole stack's atoms and its third cell vector were then relaxed in r²SCAN+rVV10, with PET-MAD proposing the steps. Every other method is a single point on that structure. A barrier is the distance from the Fermi level to the film's band edge, extrapolated to its outermost cations along the straight line of the electrostatic potential at its middle's atoms, whose slope is the field. In a polar (001) fluorite that line is fitted with a tail from each face, which falls to 31% a plane, so its field is the one that the middle would have without the faces' distortions. r²SCAN+rVV10's edges are those of a crystal that repeats the film's middle, on a Γ-centred mesh and without spin–orbit coupling. Each other method's edges are those, moved by its difference from r²SCAN+rVV10 in the bulk. r²SCAN+rVV10, PBEsol, LDA and RPBE, whose gaps are too small, are each self-consistent in the whole stack, as is TASK, whose gap is wider. The values with HSE06's edges keep r²SCAN+rVV10's potential and Fermi level in the stack. The polarisation is the Berry phase of the crystal that repeats the middle, and the displacement field adds the electrons' response to the film's field, by PBEsol's optical permittivity. A layer's offset is null where it lacks a fifth or more of the bulk's anions. A contact is a pair within 1.2 times the sum of its covalent radii, and isn't a bond where anions lie between two metals.", "known_errors": "These ideal interfaces miss our marks against measured ones, which are rough, oxidised and full of defects. Our 52 barriers with HSE06's edges are a mean of 0.6 eV (28%) off, counting three that we couldn't calculate as wholly wrong, and their changes between electrodes 0.47 eV (94%), with 71% of signs right. In GaN the Fermi level always came out too near the valence band, by up to 1.2 eV. In our own tests, HSE06 in the whole stack differed from its edges alone by a mean of 0.15 eV, and by up to 0.7 (25%). An electrode twice as thick moved two stacks' barriers by up to 0.07 eV (3%), and Quantum ESPRESSO matched VASP's PBEsol barriers to a mean of 0.01 eV (under 1%). The barriers' changes on switching also miss our mark. Eight are a mean of 0.7 eV (130%) from measured ones, which is worse than guessing no change. SrRuO₃'s screening length on BaTiO₃ is 2.1 and 3.4 times two measured ones. An electrode twice as thick moved two stacks' changes by 0.05 eV (14 and 10%). Faces of nearly the same energy can have very different barriers, and the search can miss a lower one. Between HfO₂, Hf₀.₅Zr₀.₅O₂ and ZrO₂ on one electrode, beyond the usual shift between those films, 30% of the barriers differed by over 0.25 eV (14% of their mean), and the worst by 2.5 eV, which can reverse the change on switching. So such a difference may come from the face that was found, and not from the film or electrode.", "numerical_checks": "The relaxation took 9 DFT points, and left a largest force of 0.024 eV/Å. A single point with spin ended with no moment over 0.05 µB. A finer k-mesh moves PBEsol's barriers by up to 0.008 eV (0.2% of its gap), and the voltage across the film from -0.068 to -0.066 V (by 3%).", "the_film's_bulk": {"lattice": "stress-free", "atoms_in_its_cell": 28, "that_cell's_r²SCAN+rVV10_edges_A": [8.374, 8.395, 4.972], "angles_deg": [90.0, 90.0, 120.0], "gaps_eV": {"r²SCAN+rVV10": 3.91, "PBEsol": 3.4, "LDA": 3.35, "RPBE": 3.53, "TASK": 4.55, "HSE06": 4.85}, "the_polar_phase's_r²SCAN+rVV10_polarisation_across_the_film_uC_per_cm2": 123.4, "its_PBEsol_optical_permittivity": 5.12}, "the_electrodes": {"crystal": "rock-salt TaN", "face": "N-ended TaN(111)", "r²SCAN+rVV10_bulk_a_b_c_A": [4.387, 4.387, 4.387], "principal_strains_to_fit_the_film_percent": [2.3, 2.0], "atomic_planes": 7, "atoms_in_its_first_plane": {"N": 7}}, "on_switching": {"about": "The downward state is the upward one inverted. Each polarity has its own lowest interfaces, so these include any change in their bonding or registry, which a real electrode may not follow. The effective screening length is ε₀ times the barrier's change over the displacement field's, and is negative where that bonding outweighs the imperfect screening.", "either_electrode": {"electron_barrier_with_the_polarisation_pointing_away_less_towards_it_eV": {"r²SCAN+rVV10": 0.05, "PBEsol": 0.07, "LDA": 0.08, "RPBE": 0.08, "TASK": 0.0, "the_methods_agree_in_sign": "too close to tell", "PBEsol_on_a_finer_k-mesh": 0.07}, "r²SCAN+rVV10_effective_screening_length_A": 0.002}}, "polarised_upwards": {"outcome": "It stays polar, with 99% of the bulk's polarisation across its middle.", "between_the_outermost_cation_planes_A": 17.42, "barriers_at_the_bottom_and_top_eV": {"HSE06's edges on r²SCAN+rVV10's line-up": {"for_electrons": [2.68, 2.63], "for_holes": [2.13, 2.18]}, "r²SCAN+rVV10": {"for_electrons": [2.35, 2.3], "for_holes": [1.52, 1.57]}, "PBEsol": {"for_electrons": [2.08, 2.01], "for_holes": [1.28, 1.35]}, "LDA": {"for_electrons": [2.06, 1.99], "for_holes": [1.24, 1.32]}, "RPBE": {"for_electrons": [2.16, 2.08], "for_holes": [1.33, 1.41]}, "TASK": {"for_electrons": [2.74, 2.73], "for_holes": [1.78, 1.78]}, "PBEsol_on_a_finer_k-mesh": {"for_electrons": [2.07, 2.01], "for_holes": [1.29, 1.35]}}, "upward_field_in_the_film_MV_per_cm": {"r²SCAN+rVV10": -0.3, "PBEsol": -0.4, "LDA": -0.4, "RPBE": -0.4, "TASK": 0.0}, "r²SCAN+rVV10_in_the_middle": {"upward_polarisation_of_its_structure_at_no_field_uC_per_cm2": 122.7, "upward_displacement_field_uC_per_cm2": 122.6, "strain_across_the_film_percent": -0.2}, "r²SCAN+rVV10_cation_planes_from_the_bottom": {"height_A": [0.0, 2.47, 4.97, 7.45, 9.93, 12.41, 14.89, 17.42], "cations'_offset_above_their_layer's_anions_A": [0.55, 0.55, 0.56, 0.55, 0.55, 0.55, 0.56, 0.59], "that_offset_in_the_bulk_A": [0.56, 0.56, 0.56, 0.56, 0.56, 0.56, 0.56, 0.56], "states_at_the_Fermi_level_per_eV_and_cation": [0.00021, 3.7e-05, 3e-06, 2.3e-06, 7.9e-06, 6.6e-05, 0.00038, 0.0023], "cations'_mean_Bader_charge_e": [2.32, 2.32, 2.32, 2.32, 2.32, 2.32, 2.32, 2.32]}, "r²SCAN+rVV10_interfaces": {"bottom": {"outermost_cations_to_the_electrode's_first_plane_A": 3.27, "that_plane's_buckling_A": 0.58, "outermost_non-metals'_heights_beyond_those_cations_A": {"N": [0.09, 0.43, 0.51, 0.67, 0.68, 0.68, 0.78]}, "contacts_from_the_film_to_the_electrode": [{"pair": "N–Ta", "per_nm2": 8.2, "shortest_and_mean_A": [2.0, 2.15]}, {"pair": "Al–Ta", "per_nm2": 11.5, "shortest_and_mean_A": [2.65, 3.06]}, {"pair": "Sc–Ta", "per_nm2": 3.3, "shortest_and_mean_A": [3.36, 3.65]}], "Bader_charge_of_the_electrode's_nearer_half_e_per_nm2": 2.68, "outermost_non-metals'_mean_Bader_charges_e": {"N": -2.13}, "search": "PET-MAD relaxed 192 structures, and DFT tried 4. In J/m² over the chosen one they had 0.00, 0.09, 0.06, 0.23 in r²SCAN+rVV10, roughly, and 0.00, 0.02, 0.04, 0.06 on PET-MAD."}, "top": {"outermost_cations_to_the_electrode's_first_plane_A": 1.89, "that_plane's_buckling_A": 0.29, "outermost_non-metals'_heights_beyond_those_cations_A": {"N": [-0.64, -0.63, -0.62, -0.6, -0.59, -0.58, -0.47]}, "contacts_from_the_film_to_the_electrode": [{"pair": "Al–N", "per_nm2": 8.2, "shortest_and_mean_A": [1.92, 2.05]}, {"pair": "Sc–N", "per_nm2": 4.9, "shortest_and_mean_A": [2.35, 2.51]}, {"pair": "Al–Ta", "per_nm2": 11.5, "shortest_and_mean_A": [3.03, 3.23]}, {"pair": "Sc–Ta", "per_nm2": 4.9, "shortest_and_mean_A": [3.17, 3.36]}], "Bader_charge_of_the_electrode's_nearer_half_e_per_nm2": -5.08, "outermost_non-metals'_mean_Bader_charges_e": {"N": -2.3}, "search": "PET-MAD relaxed 192 structures, and DFT tried 3. In J/m² over the chosen one they had 0.03, 0.02, 0.00 in r²SCAN+rVV10, roughly, and -0.03, -0.00, 0.00 on PET-MAD."}}, "r²SCAN+rVV10_structure": {"formula": "N84Sc8Al48Ta21", "cell_A": [[8.374, 0.0, 0.0], [-4.201, 7.268, 0.0], [0.394, 2.344, 29.688]], "only_these_atoms_are_printed": "those from 0.7 Å inside the outermost cations' planes to 3.7 Å outside", "atoms_x_y_z_A": "N 4.31 5.26 -3.43; N -1.18 6.40 -3.38; N 3.64 2.27 -3.33; N 6.10 0.18 -3.33; N -1.62 3.23 -3.33; N 0.67 1.13 -3.22; N 1.35 4.38 -2.85; Ta 0.63 6.18 -2.65; Ta 3.27 4.02 -2.34; Ta -0.06 2.62 -2.28; N 7.24 1.68 -0.78; N 0.68 6.57 -0.68; N 3.50 5.22 -0.68; N 4.16 2.58 -0.67; N 1.12 3.33 -0.51; N -1.69 4.54 -0.43; Sc 4.19 7.22 -0.23; Al 5.40 1.20 -0.22; N 1.95 0.37 -0.09; Al 1.76 5.07 0.03; Al 4.93 4.15 0.05; Al -1.12 6.20 0.06; Al 2.47 2.11 0.08; Al -0.62 3.22 0.24; N 2.43 2.21 16.78; N 5.39 1.07 16.79; N -0.99 6.23 16.80; N -0.59 3.17 16.81; N 1.87 5.16 16.82; N 4.91 4.15 16.84; N 4.04 7.25 16.95; Al 4.20 2.41 17.31; Al 1.19 3.48 17.34; Al 0.80 6.60 17.37; Al 7.11 1.51 17.38; Al -1.69 4.60 17.41; Al 3.64 5.43 17.44; Sc 1.87 0.37 17.68; N 3.40 1.34 19.22; N 0.97 3.42 19.24; N -1.56 5.46 19.27; N 6.36 2.33 19.28; N 1.46 6.62 19.30; N 3.82 4.68 19.31; N 0.40 0.37 19.51; Ta 2.01 4.76 20.27; Ta -0.33 6.77 20.32; Ta 6.99 0.76 20.32; Ta 4.39 2.70 20.38; Ta -0.80 3.85 20.47; Ta 1.69 1.81 20.50; Ta -3.32 5.87 20.50"}}, "notes_on_the_results": {"doubts": ["In this stack, the bottom electrode's plane 2, counted from the film, rearranged, with atoms 1.0 Å (rms) from its crystal's sites."]}, "run_times": ["r²SCAN+rVV10 relaxation of the film's bulk crystal in VASP (28 atoms): 7,406 s on 32 vCPUs (AMD EPYC).", "r²SCAN+rVV10, PBEsol, LDA, RPBE, TASK band edges of the film's bulk crystal in VASP (28 atoms): 233 s on 32 vCPUs (AMD EPYC).", "HSE06 band edges of the film's bulk crystal in VASP (28 atoms): 884 s on 32 vCPUs (AMD EPYC).", "r²SCAN+rVV10 Berry phases and PBEsol optical permittivity of the film's bulk crystal in VASP (28 atoms): 1,209 s on 32 vCPUs (AMD EPYC).", "r²SCAN+rVV10 relaxation of an electrode's bulk crystal in VASP (8 atoms): 528 s on 16 vCPUs (AMD EPYC).", "search for an interface's structure with the learned potential PET-MAD, 2 runs (105 atoms): 483 to 504 s each on 32 vCPUs (Intel Xeon).", "first relaxation of a capacitor with the learned potential PET-MAD, 7 runs (133 to 161 atoms): 19 to 29 s each on 8 vCPUs (AMD EPYC, Intel Xeon).", "r²SCAN+rVV10 relaxation of a capacitor in VASP, with steps from PET-MAD, 8 runs (133 to 161 atoms): 1,469 to 5,503 s each on 32 vCPUs (AMD EPYC, Intel Xeon).", "r²SCAN+rVV10 single point of a capacitor in VASP, with Bader charges by critic2 (161 atoms): 1,992 s on 32 vCPUs (AMD EPYC).", "PBEsol, LDA, RPBE single points of a capacitor in VASP (161 atoms): 1,097 s on 32 vCPUs (AMD EPYC).", "PBEsol single point of a capacitor in VASP (161 atoms): 1,060 s on 32 vCPUs (AMD EPYC).", "r²SCAN+rVV10 single point of a capacitor with spin in VASP (161 atoms): 2,359 s on 32 vCPUs (Intel Xeon).", "TASK single point of a capacitor in VASP (161 atoms): 1,574 s on 32 vCPUs (AMD EPYC).", "r²SCAN+rVV10 band edges and Berry phase of a crystal that repeats the film's middle in VASP (28 atoms): 98 s on 32 vCPUs (Intel Xeon)."]}